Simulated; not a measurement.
{"material": "amorphous Si₅₃Mg₃₉B₈ oxynitride with 27% N", "nominal_atomic_percent": {"B": 3.36, "Mg": 16.36, "N": 15.67, "O": 42.37, "Si": 22.24}, "how_its_cells_were_made": "The learned potential PET-MAD-S 1.6 cooled 6 melts of about 98 atoms (starting temperature 3900 to 4400 K) at 110 to 120 K/ps, with its pressure corrected to DFT's, to 45% of their starting temperature, and then to 300 K in a few ps. VASP, in r²SCAN+rVV10 without spin, then relaxed each glass's atoms and volume at 0 K. Springs kept the hot anions from pairing. So fast a quench leaves more disorder than a real glass has, and the composition may really crystallise or unmix.", "caution": "Some of these results are doubtful; see the notes after them.", "cell": "Number 2 of 6. One cell's values scatter about the glass's.", "atoms_in_the_cell": {"B": 4, "Mg": 16, "N": 16, "O": 42, "Si": 22}, "structure": {"method": "A learned potential's quench, last relaxed in r²SCAN+rVV10 by our DFT code.", "cubic_cell_side_angstrom": 10.595, "positions_angstrom": {"B": [[0.79, 7.08, 6.18], [10.42, 5.47, 2.01], [4.04, 7.0, 1.71], [4.35, 6.27, 6.27]], "Mg": [[8.44, 1.87, 4.94], [5.34, 2.12, 9.31], [1.94, 9.06, 1.82], [6.56, 2.73, 1.93], [0.08, 3.85, 4.58], [9.62, 7.15, 3.77], [7.05, 6.61, 1.7], [3.61, 0.74, 7.46], [9.48, 9.56, 6.76], [0.92, 9.43, 9.19], [2.61, 6.45, 8.72], [0.74, 4.18, 7.62], [6.73, 0.13, 6.33], [4.39, 4.93, 0.46], [5.1, 4.97, 3.8], [8.77, 4.83, 10.4]], "N": [[3.63, 6.93, 0.35], [4.42, 6.55, 4.97], [6.48, 4.22, 6.86], [9.05, 0.84, 0.59], [0.99, 6.5, 7.36], [0.26, 7.58, 9.88], [1.33, 10.02, 3.46], [10.57, 4.7, 0.87], [0.91, 10.18, 6.28], [4.43, 3.6, 5.13], [9.75, 5.11, 3.26], [1.31, 10.57, 0.28], [6.84, 0.26, 9.08], [0.34, 2.19, 7.37], [4.34, 5.98, 7.58], [0.51, 7.76, 5.07]], "O": [[4.83, 2.24, 7.45], [7.92, 6.38, 6.12], [8.47, 6.78, 0.39], [2.76, 8.54, 8.94], [7.75, 7.59, 3.24], [2.58, 1.68, 5.85], [7.21, 9.96, 2.32], [7.71, 9.57, 5.03], [0.19, 1.75, 4.68], [6.98, 8.61, 7.51], [8.68, 0.83, 6.63], [2.62, 3.91, 0.97], [0.5, 1.73, 2.09], [4.77, 3.55, 2.18], [8.69, 2.23, 8.99], [9.36, 0.22, 3.25], [5.43, 8.87, 3.85], [6.95, 6.18, 8.57], [2.42, 3.05, 3.49], [7.51, 4.64, 1.63], [1.82, 4.67, 9.27], [5.12, 6.21, 2.1], [6.72, 2.19, 0.16], [0.08, 6.91, 1.99], [8.98, 3.84, 5.65], [8.14, 2.7, 3.16], [3.59, 1.06, 9.48], [9.55, 8.98, 1.37], [7.12, 4.86, 4.2], [3.37, 1.42, 1.52], [1.65, 4.12, 5.7], [0.69, 2.5, 10.24], [9.7, 5.21, 8.67], [9.96, 10.47, 8.56], [3.37, 7.74, 2.71], [3.63, 9.61, 0.66], [6.5, 1.85, 5.41], [5.04, 10.07, 7.29], [3.06, 8.86, 5.11], [5.36, 8.55, 9.59], [9.23, 7.7, 7.8], [5.34, 4.27, 9.48]], "Si": [[4.11, 8.02, 4.23], [1.22, 4.02, 0.02], [3.27, 2.91, 2.12], [8.73, 10.3, 1.83], [2.94, 0.48, 0.23], [5.53, 2.91, 6.17], [9.59, 1.34, 7.93], [6.01, 9.56, 8.49], [2.85, 3.19, 5.12], [7.7, 7.17, 7.53], [0.18, 1.24, 0.55], [8.26, 4.31, 3.06], [0.98, 1.26, 6.15], [7.68, 4.79, 5.81], [10.34, 6.69, 8.55], [0.32, 0.73, 3.35], [1.46, 9.26, 4.96], [5.72, 5.11, 8.14], [3.84, 8.41, 10.12], [9.86, 7.56, 0.63], [7.05, 8.99, 3.7], [7.82, 1.24, 10.0]]}}, "density": {"method": "The volume that VASP's r²SCAN+rVV10 gave after the learned potential's quench.", "known_error": "It was 4% from the measured density (root mean square) in 45 oxide glasses and dense films.", "g_per_cm3": 2.72}, "thermal_conductivity": {"method": "Calculated by the harmonic theory of Allen and Feldman, in r²SCAN+rVV10 without spin, by our plane-wave PAW DFT code. That relaxed the cell's atoms again at its volume, to 0.003 eV/Å, and found its force constants by perturbation theory, at 500 eV and Γ. They were interpolated to 4×4×4 wavevectors, with the long-ranged forces of the Born charges. A mode's diffusivity sums its couplings to the others by the heat flux, and we gave that sum's delta function a Gaussian's standard deviation of 1.5 meV, which is four spacings of the lower half of the modes. The modes have Bose–Einstein statistics, and the structure is frozen at every temperature. Anharmonicity, the long free paths of sound waves, any electrons' heat and a film's interfaces are left out.", "known_error": "It usually reads low, and it failed its check on films. For about 55 bulk oxide glasses at room temperature, it gave a median 0.8 of the measured value, and 0.65 to 1.1 for eight in ten. About a quarter of those were measured as diffusivities, which we multiplied by our own heat capacities. For 19 oxide and nitride films the median was 0.8 too, but that range was 0.5 to 1.6, and it predicted the changes between one laboratory's films no better than assuming none. In–Zn and In–Ga–Zn oxides read 0.45 to 0.75, and no oxide of Hf or Zr could be checked. Other temperatures are nearly unchecked, and the cold values can be much lower still, as Si₃N₄'s was at 100 K.", "at_300_k_w_per_m_k": 1.09, "along_x_y_and_z_at_300_k_w_per_m_k": [1.07, 1.04, 1.15], "by_temperature_w_per_m_k": {"100 K": 0.495, "150 K": 0.728, "200 K": 0.89, "250 K": 1.0, "300 K": 1.09, "400 K": 1.19, "500 K": 1.26, "600 K": 1.3}}, "dielectric_response": {"method": "Perturbation theory in r²SCAN+rVV10 by our DFT code, on a shifted 2×2×2 mesh, with the ions' part from the harmonic modes at Γ. One soft mode can dominate that part in a cell.", "known_error": "These weren't themselves checked against measurements. In 356 oxide cells both constants were a median 2% above those of a method in VASP, whose static constant erred by about 25% against measured oxides. That one was 1.6 to 1.8 times too high for five of nine films with much La or Zr, and only 0.4 to 0.6 of the four highest measured constants, those of Nb₂O₅, SrTa₂O₆, LaLuO₃ and a bismuth borate.", "electronic_dielectric_constant": 2.85, "static_dielectric_constant": 7.15, "mean_born_charges_e": {"B": 1.76, "Mg": 2.09, "N": -2.08, "O": -1.8, "Si": 3.1}}, "notes_on_the_results": {"caution": ["In this cell, as last relaxed in r²SCAN+rVV10 by our DFT code, boron has only two neighbours within 2 Å at 2 of 4 sites. The learned potential's fast quench often leaves such atoms, which a real glass needn't have. In r²SCAN+rVV10, cells with them typically have a harmonic mode at 1,800 to 2,100 cm⁻¹, which cells without them lack."]}, "run_times": ["r²SCAN+rVV10 relaxation, perturbation theory with a field and Allen–Feldman sums in our DFT code (100 atoms): 640 s on 16 vCPUs (AMD EPYC)."]}